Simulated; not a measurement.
{"formula": "Sc2Se3", "space_group": "Fddd", "property": "point defect", "of": {"defect": "As on Se's site", "site": ["Se", "32h", 0.1198, 0.3722, 0.2066]}, "method": {"name": "DD-RSH-CAM supercell at one k-point, with the atoms held where r²SCAN left them after a search in PBEsol, and corrected for its size", "program": "VASP 6.6.1, with our DFT code for the band gap and the permittivities, and pydefect 0.10.1 for the correction", "known_error": "Four deep acceptors' levels were 0.4 to 1.2 eV deeper than measured."}, "notes": ["Only the nearest neighbours are listed, so longer bonds may be left out."], "caution": "Some of these results are doubtful; see the notes after them.", "structure": {"origin_choice": 2, "cell": {"a": 7.724, "b": 10.88, "c": 23.077}, "sites": [["Sc", "16g", 0.125, 0.125, 0.042], ["Sc", "16g", 0.125, 0.125, 0.3762], ["Se", "16e", 0.3704, 0.125, 0.125], ["Se", "32h", 0.1198, 0.3722, 0.2066]], "relaxed_in": "r²SCAN", "starting_structure": "a calculated one from the Materials Project"}, "values": {"host_band_gap_eV": 1.71, "stable_charges": [3, 0, -1], "further_charges_may_be_stable": true, "transition_levels": [{"charges": "+3/0", "above_valence_band_eV": 0.23, "below_conduction_band_eV": 1.48}, {"charges": "0/-1", "above_valence_band_eV": 0.61, "below_conduction_band_eV": 1.1}]}, "ground_state": {"method": "r²SCAN", "program": "our DFT code", "energy_above_hull_meV_per_atom": 0, "magnetic_order": "none"}, "notes_on_the_results": {"notes": ["Charges from +3 to −1 were calculated, in a supercell of 60 atoms whose images lie 10.9 Å apart. There, at one mean-value k-point, away from Γ, VASP relaxed 17 defect structures with PBEsol, and then, with r²SCAN, the best at each charge that the defect held. A relaxation stops, often at its first step in the second functional, once it is predicted to gain under 4 meV more in the first or 8 meV in the second, and that gain is counted. One that runs out of steps may have up to 50 meV left. The size correction (after Kumagai and Oba) uses a static permittivity of 21 to 22 by axis. Of two sites it is on the one that is lowest at a charge of −1, by 0.07 eV in PBEsol. Its other charges were started only there, and on another site its levels may differ.", "VASP then ran DD-RSH-CAM on six of the defect's structures and on the perfect cell, with the atoms held. Those are the states that were stable in r²SCAN or might become so, and the hybrid hasn't tested any other charge. The valence-band top is the perfect cell's highest level, moved by r²SCAN's step from its k-point to the true top, and the gap of 1.7 eV is DD-RSH-CAM's by our DFT code. DD-RSH-CAM's share of exact exchange falls from 100% at short range to 12% at long range, which is the inverse of the crystal's electronic permittivity, and is half way between at 0.4 Å.", "As the Fermi level rises through the gap, the defect's charge goes from +3 to 0, then −1. (+3/0) lies 0.23 eV above the valence-band top and 1.48 eV below the conduction-band bottom. It takes more than one electron at once (negative U), and there the charge +2 lies 0.11 eV higher and +1 lies 0.18 eV higher. (0/−1) lies 0.61 eV above the valence-band top and 1.10 eV below the conduction-band bottom.", "Counting from the valence-band top, the study from r²SCAN's energies, in HSE06's gap of 1.5 eV, has (0/−1) at 0.37 eV. That puts (0/−1) 1.08 eV below HSE06's conduction-band bottom. That study's energy at a charge of 0 isn't plain r²SCAN's, whose self-interaction tends to spread a carrier. The trapped hole's energy is taken from its orbital, as calculated in the same structure without that carrier.", "At a charge of −1, it has 4 Sc at 2.63 to 2.66 Å, where Se had 4 Sc at 2.69 to 2.73 Å. At a charge of 0, with one unpaired electron and 52% of the atoms' spin on one As, it has 4 Sc at 2.70 to 2.73 Å, where Se had 4 Sc at 2.69 to 2.73 Å. At a charge of +3, it has 2 Se at 2.44 Å and 2 Sc at 2.60 to 2.84 Å, where Se had 4 Sc at 2.69 to 2.73 Å (of which 2 Sc are now 3.91 to 4.36 Å away), and lies 1.5 Å off the site, and one Sc atom has moved 1.0 Å away from the defect's site.", "With self-interaction taken out, the study in r²SCAN traps a hole 0.37 eV from the valence-band top, at a charge of 0. Methods can differ by half an eV or more on such a carrier, even on one structure.", "That near the valence-band top, and at so high a charge, (+3/0) may not lie in the gap at all, given the error of the correction for the cell's size.", "No starting structure put a second hole into the first one's distortion, so a state with two may lie lower than any here, which would deepen its level or add one.", "The remaining notes are on the crystal's structure and ground state.", "At its size, the gap in r²SCAN is typically 20 to 40% too narrow, by our tests, and can be under half the real one."]}, "run_times": {"this_property": ["Our DFT code, r²SCAN DFPT permittivity and Born charges with their ground state (20 atoms, 48 k-points, further k-points of its own for the field's response): 1.9 min on 16 vCPUs (AMD EPYC).", "Our DFT code, RPA@r²SCAN dielectric matrix at one q-point with its ground state (20 atoms, 2 k-points, 2,022 empty bands, 150 eV screening cutoff): 77 s on 16 vCPUs (AMD EPYC).", "Our DFT code, DD-RSH-CAM single point (20 atoms, 32 k-points): 82 min on 32 vCPUs (AMD EPYC).", "Our DFT code, r²SCAN single point (20 atoms, 25 k-points): 17 s on 4 vCPUs (Intel Xeon Platinum 8488C).", "Our DFT code, HSE06 single point (20 atoms, 32 k-points): 48 min on 32 vCPUs (AMD EPYC).", "Our DFT code, r²SCAN single point with band energies (20 atoms, 63 k-points, bands at 4 k-points): 27 s on 4 vCPUs (AMD EPYC).", "Our DFT code, r²SCAN DFPT Γ-point phonons, permittivity and Born charges with their ground state (20 atoms, 48 k-points, further k-points of its own for the field's response): 8 s on one H100 GPU.", "pydefect, finite-size charge corrections, 27 runs: 2 to 4 s each on 4 vCPUs, summing to 72 s.", "Its runs, timed or not, include those on the perfect crystal, and the semilocal search for the defect's structures."]}}